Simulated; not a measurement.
{"formula": "BaSrMgZn", "space_group": "P4mm", "property": "plasma frequency and Fermi velocity", "method": {"name": "r²SCAN", "program": "The DFT code and BoltzTraP2 26.3.1", "known_error": "In our tests on 28 metals, its plasma frequencies missed the measured ones by 13% in the median and were mostly too high, most of all in the magnets Fe and FeSn, at 1.7 and 2.6 times the measured."}, "notes": ["BoltzTraP2 interpolated the bands from 918 irreducible k-points. The sums over the Fermi surface are at 300 K, without spin–orbit coupling. The plasma frequency is Drude's, unscreened. All electrons are taken to have one mean free path λ, which isn't calculated. Correlations that make electrons heavier are left out."], "values": {"plasma_frequency_eV": 3.48, "rms_fermi_velocity_1e5_m_per_s": 4.85, "resistivity_times_mean_free_path_1e-16_ohm_m2": 21.2, "lowest_plasma_frequency_eV": 2.63, "highest_plasma_frequency_eV": 3.84, "resistivity_times_mean_free_path_along_best_axis_1e-16_ohm_m2": 18.3, "resistivity_times_mean_free_path_along_worst_axis_1e-16_ohm_m2": 31.4}, "structure": {"cell": {"a": 4.054, "c": 8.536}, "sites": [["Ba", "1a", 0, 0, 0], ["Sr", "1a", 0, 0, 0.4502], ["Mg", "1b", 0.5, 0.5, 0.7087], ["Zn", "1b", 0.5, 0.5, 0.244]], "relaxed_in": "r²SCAN", "starting_structure": "a calculated one from the Alexandria database"}, "ground_state": {"method": "r²SCAN", "program": "dft", "energy_above_hull_meV_per_atom": 45, "magnetic_order": "none"}, "notes_on_the_results": {"notes": ["The plasma frequency is 3.84 eV in the ab plane and 2.63 along c, with a root mean square of 3.48. On their own k-mesh, these sums have 0.69 states per eV and atom at the Fermi level.", "The resistivity times λ is 18.3 × 10⁻¹⁶ Ω m² in the ab plane and 31.4 along c, with a harmonic mean of 21.2."]}, "run_times": {"this_property": ["r²SCAN single point with band energies, 6 runs (4 atoms, 294 k-points): from 12 s (bands at 147 k-points) to 25 s (bands at 320 k-points) on 4 vCPUs (AMD EPYC), summing to 1.9 min.", "r²SCAN single point with band energies (4 atoms, 294 k-points, bands at 918 k-points): 14 s on 16 vCPUs (AMD EPYC).", "BoltzTraP2, band interpolation and Boltzmann transport, 4 runs (4 atoms, 5 bands): from 5 s (65 irreducible k-points) to 8 s (918 irreducible k-points) on 4 vCPUs (AMD EPYC), summing to 24 s.", "Together these used 13 vCPU-minutes."]}}